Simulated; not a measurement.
{"formula": "Sn5As4Se", "space_group": "C2/m", "property": "plasma frequency and Fermi velocity", "method": {"name": "r²SCAN", "program": "The DFT code and BoltzTraP2 26.3.1", "known_error": "In our tests on 28 metals, its plasma frequencies missed the measured ones by 13% in the median and were mostly too high, most of all in the magnets Fe and FeSn, at 1.7 and 2.6 times the measured."}, "notes": ["BoltzTraP2 interpolated the bands from 14080 irreducible k-points. The sums over the Fermi surface are at 300 K, without spin–orbit coupling. The plasma frequency is Drude's, unscreened. All electrons are taken to have one mean free path λ, which isn't calculated. Correlations that make electrons heavier are left out."], "structure": {"cell": {"a": 13.6, "b": 4.099, "c": 10.017, "beta": 119.51}, "sites": [["Sn", "2a", 0, 0, 0], ["Sn", "4i", 0.2029, 0, 0.8085], ["Sn", "4i", 0.3938, 0, 0.6034], ["As", "4i", 0.2035, 0, 0.2987], ["As", "4i", 0.403, 0, 0.1044], ["Se", "2c", 0, 0, 0.5]], "relaxed_in": "r²SCAN", "starting_structure": "a calculated one from the Alexandria database"}, "values": {"plasma_frequency_eV": 7.19, "rms_fermi_velocity_1e5_m_per_s": 10.8, "resistivity_times_mean_free_path_1e-16_ohm_m2": 10.6, "lowest_plasma_frequency_eV": 7.04, "highest_plasma_frequency_eV": 7.38, "resistivity_times_mean_free_path_along_best_axis_1e-16_ohm_m2": 10.2, "resistivity_times_mean_free_path_along_worst_axis_1e-16_ohm_m2": 10.9}, "ground_state": {"method": "r²SCAN", "program": "dft", "energy_above_hull_meV_per_atom": 50, "magnetic_order": "none"}, "notes_on_the_results": {"notes": ["The plasma frequency is 7.38 eV at 5° from the normal to the ab plane, 7.13 along b and 7.04 at 5° from a, with a root mean square of 7.19. On their own k-mesh, these sums have 0.41 states per eV and atom at the Fermi level.", "The resistivity times λ is 10.2 × 10⁻¹⁶ Ω m² at 5° from the normal to the ab plane, 10.8 along b and 10.9 at 5° from a, with a harmonic mean of 10.6."]}, "run_times": {"this_property": ["r²SCAN single point with band energies, 19 runs (10 atoms, 200 k-points): from 10 s (bands at 88 k-points) to 61 s (bands at 2,011 k-points) on 16 vCPUs (AMD EPYC), summing to 13 min.", "BoltzTraP2, band interpolation and Boltzmann transport, 4 runs (10 atoms, 5 bands): from 9 s (88 irreducible k-points) to 23 s (1,667 irreducible k-points) on 4 vCPUs (AMD EPYC), summing to 54 s.", "BoltzTraP2, band interpolation and Boltzmann transport, 2 runs (10 atoms, 5 bands): 4.1 min (4,912 irreducible k-points) and 13 min (14,080 irreducible k-points) on 32 vCPUs (AMD EPYC).", "Together these used 12 vCPU-hours."]}}